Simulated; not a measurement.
{"defect": "C in place of Si (an antisite)", "passivant": "H", "place": "0.9 Å into the 4H-SiC from interface 1, 4H-SiC(11-20) under SiO₂", "stack": "SiO₂ on 4H-SiC(11-20)", "series": ["H beside C on the Si site of 4H-SiC in a stack of SiO₂ on 4H-SiC(11-20), by its depth at interface 1, 4H-SiC(11-20) under SiO₂"], "model": "The clean cell has 247 atoms and is 10.7 × 10.1 Å in the plane. It repeats 15 Å of 4H-SiC and 11 Å of amorphous SiO₂, with no vacuum. In the plane the 4H-SiC has r²SCAN's lattice constant (a = 3.078 Å). The film is one small, fully bonded network of about 2.2 g/cm³, which stands in for the glass. Interface 1 has seven Si–O, four C–Si and three C–O bonds to the film. Interface 2 has seven Si–O, five C–Si and two C–O bonds to the film. The cell is one of 48 networks that were annealed by switching bonds under a model of springs, with four H atoms on chosen sorts of site. The learned potential PET-MAD relaxed the lowest, and r²SCAN chose among eight for a low energy, a clean gap, a small field in the channel and a usual density. The cell was aged until 47 anneals and pushes with PET-MAD proposed nothing that r²SCAN put 0.01 eV lower. r²SCAN then relaxed its atoms and its period. A real interface has many local structures, and this is only one.", "method": "Plane-wave PAW DFT in our DFT code, with waves that fade out about a cutoff of 510 eV and end at 561, the one k-point (¼, ¼, ¼) and 0.01 eV of Gaussian smearing. The meta-GGA r²SCAN and the screened hybrid HSE06 each relaxed all the atoms, at a fixed lattice. The learned potential PET-MAD, which knows no charge, relaxed 54 starts of the bare defect and 80 with the passivant, and proposed their forms. Rough neutral single points, and then the relaxed states' orbitals, suggested which charges could be stable with the Fermi level between about -1.6 and 4.7 eV on HSE06's scale below. No charge past ±4 was tried, nor past ±2 in a cell that differs from the clean one only by an O atom or an added H. r²SCAN relaxed the likeliest forms, and any that were built by rule, with the charge +2, +1, 0, −1 or −2 when bare and +3, +2, +1, 0, −1 or −3 with the passivant. In each charge that the bare defect or the passivated one held, it also relaxed any new form among the lowest two that another learned potential found from those forms and 32 or more distortions. For the bare and the passivated defect that search had two rounds, whose starts and forms are counted together, repeats included. The second had more and other distortions, and handed up to twice as many forms to r²SCAN. HSE06 relaxed the lowest of them, and further starts. Each charge's lowest state was then solved again with a free spin and a search for lower electronic states. A charge counts only if it stays at the defect, and its periodic images are removed by this study's own solution of Komsa and Pasquarello's model for layered dielectrics. The single points are only of the charges that HSE06 holds. So small a cell can't show a shallow level. A layer's band edges are calculated apart, in the same functional on a k-mesh, and lined up by the potential at its inner atoms. They are the bulk material's, and lack a thin layer's confinement, though a monolayer's are those of the lone sheet. A crystal's have r²SCAN's shift from spin–orbit coupling, which nothing else has, and a glass's lie in the tails of its bands. No energy has vibrations or temperature.", "known_errors": "Against 10 measured activation energies of H₂'s reaction with dangling bonds and of the H's loss, with zero-point terms, HSE06 was 0.35 eV off on average (16% of their size). That missed our marks, but beat predicting no change between like cases. The others' mean misses were: HISS 0.36 eV (17%), r²SCAN 0.39 eV (18%). At the Si and Ge of a channel, its barriers counted from H₂ in the gas were on average 0.33 eV too low (21%), and its energies to free an H atom 0.48 eV too high (18%). Some of the measured barriers count from H₂ dissolved in the oxide, which could move that first error by 0.1 eV (6%) either way. Those are all in Si, SiGe, SiC or SiO₂, and no other material's, passivant's or step's energy was checked. r²SCAN's anharmonic X–H stretches were on average 2.6% from 12 measured ones, some of them on free surfaces. That failed our check, as it did no better between like cases than predicting no change. Against 10 measured levels of dangling bonds at Si and SiC under SiO₂, HSE06 was 0.58 eV off on average (28% of the gap). That failed our check, as it did no better between like cases than predicting no change. On Si its +1/0 levels were on average 0.31 eV too low (28%), and its 0/−1 levels 0.13 eV too high (12%). On SiC those of a C adatom over a second-layer C, which may not be the measured centre, were 2.01 eV too high (62%). On the hollow site, which was tried afterwards, its +1/0 level was 0.43 eV too low (13%), and its 0/−1 level 0.92 eV too high (28%). Against 46 measured levels of main-group defects in bulk crystals, placed in the middle of such stacks' channels, HSE06 gave a value for 43, and was 0.13 eV off on average (7% of the gap). That missed our marks, but beat predicting no change between like cases. Against 24 measured levels of transition metals placed likewise, HSE06 was 0.18 eV off on average (13% of the gap). That passed our check. Against 9 measured levels in insulators, which are less surely assigned, HSE06 gave a value for 7, and was 0.54 eV off on average (8% of the insulator's calculated gap), mostly too low. That missed our marks, but beat predicting no change between like cases. Against 36 measured valence offsets at insulators, HSE06 was 0.73 eV off on average (36% of their size), mostly too low. That missed our marks, but beat predicting no change between like cases. HSE06's isotropic hyperfine couplings were a median of 22% from 9 measured ones. That missed our marks, but beat predicting no change between like cases. A 4×4 k-mesh moved r²SCAN's formation energies of seven defects by up to 0.03 eV (about 1%) in a stack on Si that is 12 Å wide, and a Si vacancy's by 0.18 eV (about 5%) in one of 11 Å. The search for forms had one round unless the method says two, and it can miss a lower one, above all in a glass. After one round, a harder search put some charge over 0.1 eV lower in r²SCAN in 18 of 70 random defects, by 0.55 eV on average (19% of those formation energies) and up to 1.3. After two, a third round did so in 8 of 50 others, by 0.47 eV on average (23% of those formation energies) and up to 1.0. A state with fewer than two unpaired electrons had our DFT code's light search for lower electronic states, and its standard one lowered none of 180 such states. In 139 defects, VASP's r²SCAN levels on the same structures differed by 0.02 eV on average (0.8% of the first layer's HSE06 gap). In 73 cases drawn at random, a wider search from another seed found a passivated form over 0.1 eV lower in r²SCAN for 21, by up to 3.44 eV (74% of its binding energy). In 69 cases, VASP's r²SCAN binding energy on the same structures differed by 0.03 eV on average (0.5%).", "notes": ["The lone interstitial: In HSE06's charge +1 it brings the new bonds Si85–H248 and C104–H248. In HSE06's charge −1 it brings the new bonds Si89–H248, Si101–H248, Si103–H248 and Si121–H248.", "Bare: At a level outside the gap of 4H-SiC, one of the two charges would in time give its carrier to those bands. It stays at the defect here, since this thin cell's gap is wider or its own atoms hold it.", "With the passivant: The defect may have further levels in its own layer's wider gap, since a charge whose orbital lies in the bands of 4H-SiC can't be kept on it here.", "With the passivant: In charge 0 it lies 0.2 Å into the amorphous SiO₂ from interface 1, 4H-SiC(11-20) under SiO₂.", "The interstitial H that some binding energies count from isn't at the named place in every charge. In HSE06 its charge −1 lies 5.3 Å into the 4H-SiC."], "conventions": "Edges, levels and orbitals count from each functional's own valence edge of 4H-SiC, where that layer comes nearest to the bare defect, though a lone interstitial inside that layer counts from the edge at its own place. A built-in field makes that edge vary with depth, which moves any energy that changes the charge. A binding energy is what it takes to remove the passivant, and a reaction energy is negative where passivation gives energy off. An energy at an edge or at mid-gap has the Fermi level there in 4H-SiC, and each defect in its lowest held charge. Atoms keep their numbers in the clean stack, added ones follow those, and z runs across the layers. Each near atom is at its periodic image nearest the defect, so a bond may cross the cell's edge. An IAO charge is an atom's charge in our DFT code's intrinsic atomic orbitals.", "band_edges_eV": {"HSE06": {"4H-SiC": {"valence": 0.0, "conduction": 3.13}, "amorphous SiO₂": {"valence": -2.4, "conduction": 5.07}}, "HISS": {"4H-SiC": {"valence": 0.0, "conduction": 3.67}, "amorphous SiO₂": {"valence": -2.73, "conduction": 5.81}}, "TASK": {"4H-SiC": {"valence": 0.0, "conduction": 2.96}, "amorphous SiO₂": {"valence": -2.23, "conduction": 6.27}}, "r²SCAN": {"4H-SiC": {"valence": 0.0, "conduction": 2.6}, "amorphous SiO₂": {"valence": -2.0, "conduction": 4.36}}, "G₀W₀ from HSE06, in the bulk crystal, on HSE06's scale, with no like correction to the defect's levels": {"known_error": "G₀W₀'s edges aren't shown to be better than the hybrids'. It has no vertex terms or vibrations, its gap of Si is 1.41 eV, or 26% over the 1.12 measured at room temperature, and a start from r²SCAN made seven crystals' gaps 6 to 15% narrower.", "4H-SiC": {"valence": -0.68, "conduction": 3.01}}}, "binding_energy_eV": {"against a free H atom": {"with both in charge +1": {"HSE06": 4.42, "HISS": 4.47, "r²SCAN": 4.27}, "with both in charge 0": {"HSE06": 2.03, "HISS": 2.1, "r²SCAN": 2.29}, "with both in charge −1": {"HSE06": 3.74, "HISS": 3.8, "r²SCAN": 3.77}, "at the valence edge": {"HSE06": 4.15, "HISS": 4.47, "r²SCAN": 3.77}, "at mid-gap": {"HSE06": 2.58, "HISS": 2.71, "r²SCAN": 2.59}, "at the conduction edge": {"HSE06": 3.74, "HISS": 3.8, "r²SCAN": 3.77}}, "against interstitial H, as found at one place 6.8 Å into the 4H-SiC": {"at the valence edge, where HSE06 gives that the charge +1": {"HSE06": 2.47, "r²SCAN": 2.47}, "at mid-gap, where HSE06 gives that the charge +1": {"HSE06": 2.47, "r²SCAN": 2.58}, "at the conduction edge, where HSE06 gives that the charge −1": {"HSE06": 2.57, "r²SCAN": 2.66}}}, "reaction_energy_at_mid-gap_eV": {"exchanging atoms with H₂ molecules": {"HSE06": -0.31, "HISS": -0.44, "r²SCAN": -0.25}}, "effect on the gap of 4H-SiC": {"bare, it has a deep level in the gap; with the passivant, it has a deep level in the gap": ["HSE06", "HISS", "TASK", "r²SCAN"]}, "lowest_held_charges_as_the_Fermi_level_rises_through_that_gap": {"bare": {"HSE06": ["0", "−1"], "HISS": ["+1", "0", "−1"], "TASK": ["0", "−1"], "r²SCAN": ["0", "−1"]}, "passivated": {"HSE06": ["+1", "−1"], "HISS": ["+1", "−1"], "TASK": ["+1", "−1"], "r²SCAN": ["+1", "−1"]}}, "charge_transition_levels_eV": {"bare": {"+2/+1": {"HSE06": -0.4, "HISS": -0.29, "TASK": -0.98}, "+1/0": {"HSE06": -0.27, "HISS": 0.07, "TASK": -0.43, "r²SCAN": -0.5}, "0/−1": {"HSE06": 3.1, "HISS": 3.49, "TASK": 2.62, "r²SCAN": 2.48}, "−1/−2": {"HSE06": 3.42, "HISS": 3.92, "TASK": 3.14, "r²SCAN": 3.04}}, "passivated": {"+1/0, which are never the lowest together in HSE06": {"HSE06": 2.12, "HISS": 2.44, "TASK": 1.16, "r²SCAN": 1.48}, "+1/−1": {"HSE06": 1.75, "HISS": 2.12, "TASK": 1.16, "r²SCAN": 1.24}, "0/−1, which are never the lowest together in HSE06": {"HSE06": 1.39, "HISS": 1.79, "TASK": 1.15, "r²SCAN": 1.0}}}, "agreement_of_the_functionals": {"spread_of_the_binding_energy_at_mid-gap": "0.13 eV, or 5% of HSE06's binding energy", "all_give_the_reaction_with_the_elements_one_sign": true}, "bare_at_mid-gap_in_HSE06": [{"charge": "0", "net_spin_moment_mu_B": 0, "atoms": [{"atom": "C248", "bonds_angstrom": {"O215": 1.418, "C138": 1.625, "C152": 1.628, "C158": 1.663}, "bond_angles_degrees": [101.4, 108.9, 109.3, 109.8, 111.9, 115.2], "iao_charge": 0.28}], "new_bonds_angstrom": {"C138–C248": 1.63, "C152–C248": 1.63, "C158–C248": 1.66, "O215–C248": 1.42}, "largest_move_of_a_host_atom_angstrom": {"within 5 Å": 0.32, "beyond": 0.2}, "included_correction_for_periodic_images_eV": 0.0}], "passivated_in_HSE06": [{"charge": "+1", "net_spin_moment_mu_B": 0, "atoms": [{"atom": "C248", "bonds_angstrom": {"O215": 1.462, "C138": 1.61, "C152": 1.619, "C158": 1.647}, "bond_angles_degrees": [104.2, 105.1, 109.6, 110.8, 111.4, 115.6], "iao_charge": 0.28}, {"atom": "H249", "bonds_angstrom": {"C156": 1.091}, "iao_charge": 0.22}, {"atom": "Si149", "bonds_angstrom": {"H162": 1.463, "O206": 1.626, "C150": 1.879, "C136": 1.88}, "bond_angles_degrees": [104.0, 104.8, 107.1, 109.9, 111.5, 118.7], "iao_charge": 1.12, "iao_charge_in_the_clean_stack": 0.92}, {"atom": "C156", "bonds_angstrom": {"H249": 1.091, "O206": 1.418, "Si155": 1.87, "Si137": 1.935}, "bond_angles_degrees": [102.2, 105.0, 105.4, 106.0, 113.4, 123.3], "iao_charge": -0.51, "iao_charge_in_the_clean_stack": -0.59}, {"atom": "Si181", "bonds_angstrom": {"O218": 1.584, "O215": 1.653, "O213": 1.779, "C150": 1.836}, "bond_angles_degrees": [100.4, 101.0, 106.7, 110.5, 117.5, 118.0], "iao_charge": 1.64, "iao_charge_in_the_clean_stack": 1.65}, {"atom": "O206", "bonds_angstrom": {"C156": 1.418, "Si149": 1.626}, "bond_angles_degrees": [120.7], "iao_charge": -0.63, "iao_charge_in_the_clean_stack": -0.65}], "new_bonds_angstrom": {"C138–C248": 1.61, "Si149–O206": 1.63, "C152–C248": 1.62, "C156–H249": 1.09, "C158–C248": 1.65, "Si181–O213": 1.78, "O215–C248": 1.46}, "broken_bonds_angstrom": {"Si149–C156": 2.65, "Si181–O206": 2.92}, "largest_move_of_a_host_atom_angstrom": {"within 5 Å": 0.98, "beyond": 0.26}, "included_correction_for_periodic_images_eV": 0.13, "near_atoms_angstrom": {"O215": [-0.28, 0.93, 0.11], "C248": [0.5, 1.32, -1.07], "H249": [-0.08, -1.96, -0.07], "Si181": [-1.87, 1.22, 0.43], "O197": [1.68, -1.6, 0.55], "C158": [2.04, 0.74, -0.99], "C156": [-0.95, -2.11, -0.72], "C138": [-0.29, 0.69, -2.32], "O206": [-2.05, -1.66, 0.04], "Si157": [2.17, -1.17, -0.99], "Si137": [-0.37, -1.26, -2.36], "O218": [-2.21, 0.87, 1.93], "C152": [0.53, 2.94, -1.0], "C150": [-3.09, 0.76, -0.86], "Si185": [3.11, 1.39, 0.46], "Si131": [-2.13, 1.24, -2.45], "O213": [-1.92, 3.0, 0.3], "Si149": [-3.39, -1.09, -0.7], "Si168": [-0.3, 3.65, 0.53], "Si119": [0.54, 1.25, -3.97], "Si139": [3.14, 1.29, -2.47], "Si155": [-1.17, -3.96, -0.88], "Si159": [2.26, 3.69, -0.94], "Si141": [-0.33, 3.72, -2.52], "H162": [-4.44, -1.27, 0.3], "C136": [-3.92, -1.85, -2.33]}}, {"charge": "0", "net_spin_moment_mu_B": 1, "atoms": [{"atom": "C248", "bonds_angstrom": {"O215": 1.424, "C138": 1.624, "C152": 1.63, "C158": 1.663}, "bond_angles_degrees": [104.1, 108.2, 109.1, 109.2, 111.1, 114.9], "iao_charge": 0.29}, {"atom": "H249", "bonds_angstrom": {"O206": 0.963}, "iao_charge": 0.41}, {"atom": "C156", "bonds_angstrom": {"Si137": 1.845, "Si155": 1.849, "Si149": 1.86}, "bond_angles_degrees": [114.0, 114.6, 118.2], "iao_charge": -0.84, "iao_charge_in_the_clean_stack": -0.59}, {"atom": "O206", "bonds_angstrom": {"H249": 0.963, "Si181": 1.655}, "bond_angles_degrees": [114.8], "iao_charge": -0.82, "iao_charge_in_the_clean_stack": -0.65}], "new_bonds_angstrom": {"C138–C248": 1.62, "C152–C248": 1.63, "C158–C248": 1.66, "O206–H249": 0.96, "O215–C248": 1.42}, "broken_bonds_angstrom": {"C156–O206": 2.54}, "largest_move_of_a_host_atom_angstrom": {"within 5 Å": 0.84, "beyond": 0.31}, "hirshfeld_spins": {"C156": 0.57}, "hyperfine_couplings_MHz": [{"atom": "C156", "isotope": "C-13", "isotropic": 100.7, "principal_values": [35.7, 35.9, 230.4]}, {"atom": "O206", "isotope": "O-17", "isotropic": -22.8, "principal_values": [-49.6, -9.5, -9.2]}, {"atom": "Si155", "isotope": "Si-29", "isotropic": 31.6, "principal_values": [24.6, 33.0, 37.1]}, {"atom": "Si137", "isotope": "Si-29", "isotropic": 34.1, "principal_values": [32.4, 33.7, 36.2]}], "localised_orbitals": [{"eV": 2.39, "spin": "down", "filling": 0.0, "share_on_the_near_atoms": 0.68, "largest_shares": {"C156": 0.5}}], "included_correction_for_periodic_images_eV": 0.0}, {"charge": "−1", "net_spin_moment_mu_B": 0, "atoms": [{"atom": "C248", "bonds_angstrom": {"O215": 1.431, "C138": 1.623, "C152": 1.639, "C158": 1.678}, "bond_angles_degrees": [105.5, 107.8, 108.9, 109.1, 110.8, 114.7], "iao_charge": 0.29}, {"atom": "H249", "bonds_angstrom": {"C156": 1.093}, "iao_charge": 0.23}, {"atom": "C156", "bonds_angstrom": {"H249": 1.093, "Si155": 1.835, "Si137": 1.842, "Si149": 1.918}, "bond_angles_degrees": [102.6, 105.0, 105.6, 112.0, 114.0, 116.0], "iao_charge": -1.04, "iao_charge_in_the_clean_stack": -0.59}, {"atom": "O206", "bonds_angstrom": {"Si181": 1.605, "Si149": 1.771}, "bond_angles_degrees": [98.0], "iao_charge": -0.98, "iao_charge_in_the_clean_stack": -0.65}], "new_bonds_angstrom": {"C138–C248": 1.62, "Si149–O206": 1.77, "C152–C248": 1.64, "C156–H249": 1.09, "C158–C248": 1.68, "O215–C248": 1.43}, "broken_bonds_angstrom": {"C156–O206": 2.51}, "largest_move_of_a_host_atom_angstrom": {"within 5 Å": 1.17, "beyond": 0.35}, "included_correction_for_periodic_images_eV": 0.08}], "hydrogen's_vibrations_in_r²SCAN": {"charge": "+1", "stretches_with_only_that_bond's_atoms_moving_per_cm": [{"bond": "C156–H249", "length_angstrom": 1.09, "with_H": {"harmonic": 3076, "anharmonic_fundamental": 2942}, "with_D": {"harmonic": 2258, "anharmonic_fundamental": 2186}}], "harmonic_modes_of_its_H_with_all_other_atoms_held_per_cm": [963, 1305, 2973], "their_zero_point_energy_eV": {"H": 0.325, "D": 0.23}}, "higher_forms_with_the_passivant": {"charge +1": {"r²SCAN": [{"eV_higher": 0.26, "net_spin_moment_mu_B": 0, "new_bonds_angstrom": {"C138–C248": 1.51, "Si149–O206": 1.63, "C152–C248": 1.51, "C156–H249": 1.09, "C158–C248": 1.5, "Si168–O215": 1.78, "Si181–O213": 1.75}, "broken_bonds_angstrom": {"Si149–C156": 2.68, "Si181–O206": 3.16}}, {"eV_higher": 0.49, "net_spin_moment_mu_B": 0, "new_bonds_angstrom": {"C138–C248": 1.62, "C152–C248": 1.63, "C158–C248": 1.66, "Si181–O213": 1.81, "O206–H249": 0.98, "O215–C248": 1.46}, "broken_bonds_angstrom": {"Si181–O206": 2.82}}, {"eV_higher": 0.52, "net_spin_moment_mu_B": 0, "new_bonds_angstrom": {"C138–C248": 1.63, "C152–C248": 1.63, "C158–C248": 1.66, "O206–H249": 1.01, "O215–C248": 1.45}}, {"eV_higher": 1.18, "net_spin_moment_mu_B": 0, "new_bonds_angstrom": {"C138–H249": 1.07, "C152–C248": 1.48, "C158–C248": 1.53, "O215–C248": 1.31}}, {"eV_higher": 1.27, "net_spin_moment_mu_B": 0, "new_bonds_angstrom": {"C138–C248": 1.63, "C152–C248": 1.64, "C158–C248": 1.67, "O213–H249": 0.98, "O215–C248": 1.43}}, {"eV_higher": 1.4, "net_spin_moment_mu_B": 0, "new_bonds_angstrom": {"C138–C248": 1.63, "C152–C248": 1.63, "C158–C248": 1.66, "O215–C248": 1.46, "O236–H249": 0.98}}, {"eV_higher": 1.65, "net_spin_moment_mu_B": 0, "new_bonds_angstrom": {"Si137–H249": 1.75, "C138–C248": 1.63, "C152–C248": 1.63, "C156–H249": 1.14, "C158–C248": 1.66, "O215–C248": 1.43}, "broken_bonds_angstrom": {"Si137–C156": 2.66}}]}, "charge 0": {"r²SCAN": [{"eV_higher": 0.25, "net_spin_moment_mu_B": 1, "new_bonds_angstrom": {"C138–C248": 1.64, "Si149–O206": 1.65, "C152–C248": 1.64, "C156–H249": 1.1, "C158–C248": 1.68, "O215–C248": 1.45}, "broken_bonds_angstrom": {"C136–Si149": 2.76, "C156–O206": 2.62}}, {"eV_higher": 0.41, "net_spin_moment_mu_B": 1, "new_bonds_angstrom": {"C138–C248": 1.54, "C152–C248": 1.52, "C158–H249": 1.1, "O215–C248": 1.37}}, {"eV_higher": 0.64, "net_spin_moment_mu_B": 1, "new_bonds_angstrom": {"C138–C248": 1.63, "Si149–O206": 1.79, "C152–C248": 1.64, "C156–H249": 1.09, "C158–C248": 1.67, "O215–C248": 1.45}, "broken_bonds_angstrom": {"C156–O206": 2.26}}, {"eV_higher": 0.81, "net_spin_moment_mu_B": 1, "new_bonds_angstrom": {"C138–C248": 1.56, "C152–C248": 1.55, "C158–C248": 1.56, "Si168–O215": 1.79, "O206–H249": 1.0}}, {"eV_higher": 0.94, "net_spin_moment_mu_B": 1, "new_bonds_angstrom": {"C138–H249": 1.1, "C152–C248": 1.52, "C158–C248": 1.57, "O215–C248": 1.38}}, {"eV_higher": 1.81, "net_spin_moment_mu_B": 1, "new_bonds_angstrom": {"C138–C248": 1.55, "C152–C248": 1.55, "C158–C248": 1.56, "Si168–O215": 1.74, "O230–H249": 0.98}}, {"eV_higher": 2.06, "net_spin_moment_mu_B": 1, "new_bonds_angstrom": {"C138–C248": 1.56, "C152–C248": 1.55, "C158–C248": 1.57, "Si168–O215": 1.75, "O216–H249": 0.97}}, {"eV_higher": 2.61, "net_spin_moment_mu_B": 1, "new_bonds_angstrom": {"Si137–H249": 1.68, "C138–C248": 1.63, "C152–C248": 1.62, "C158–C248": 1.67, "O215–C248": 1.44}}]}, "charge −1": {"r²SCAN": [{"eV_higher": 0.03, "net_spin_moment_mu_B": 0, "new_bonds_angstrom": {"C138–C248": 1.64, "C152–C248": 1.65, "C156–H249": 1.1, "C158–C248": 1.7, "Si170–O206": 1.82, "O215–C248": 1.42}, "broken_bonds_angstrom": {"C156–O206": 2.93}}, {"eV_higher": 0.34, "net_spin_moment_mu_B": 0, "new_bonds_angstrom": {"C138–C248": 1.63, "C152–C248": 1.64, "C158–C248": 1.69, "O206–H249": 0.98, "O215–C248": 1.43}, "broken_bonds_angstrom": {"C156–O206": 2.68}}, {"eV_higher": 0.44, "net_spin_moment_mu_B": 0, "new_bonds_angstrom": {"C138–C248": 1.52, "Si149–O206": 1.74, "C152–C248": 1.51, "C156–H249": 1.09, "C158–C248": 1.51, "Si168–O215": 1.76}, "broken_bonds_angstrom": {"C136–Si149": 2.37, "C156–O206": 2.56}}, {"eV_higher": 0.53, "net_spin_moment_mu_B": 0, "new_bonds_angstrom": {"C138–C248": 1.63, "C152–C248": 1.63, "C158–C248": 1.63, "Si168–O215": 1.76, "C248–H249": 1.07}}, {"eV_higher": 1.89, "net_spin_moment_mu_B": 0, "new_bonds_angstrom": {"C138–C248": 1.62, "C152–C248": 1.57, "O215–C248": 1.43, "C248–H249": 1.09}}, {"eV_higher": 2.29, "net_spin_moment_mu_B": 0, "new_bonds_angstrom": {"Si131–C248": 2.04, "C138–C248": 1.61, "C152–C248": 1.57, "C158–H249": 1.09, "O215–C248": 1.43}}, {"eV_higher": 2.4, "net_spin_moment_mu_B": 0, "new_bonds_angstrom": {"Si119–C248": 2.17, "C138–C248": 1.61, "C152–C248": 1.57, "C158–C248": 1.61, "Si168–O215": 1.78, "O206–H249": 1.0}}, {"eV_higher": 2.47, "net_spin_moment_mu_B": 0, "new_bonds_angstrom": {"Si137–H249": 1.66, "C138–C248": 1.64, "C152–C248": 1.61, "Si157–H249": 1.58, "C158–C248": 1.68, "O215–C248": 1.45}}, {"eV_higher": 3.36, "net_spin_moment_mu_B": 0, "new_bonds_angstrom": {"C138–C248": 1.6, "C152–C248": 1.56, "C158–C248": 1.61, "Si168–O215": 1.73, "O230–H249": 0.97}}]}}, "charges_tried_and_not_held_with_the_passivant": {"r²SCAN": {"+3": "a hole lay in the stack's own filled states, wholly or in part"}}, "run_times": ["r²SCAN relaxation in our DFT code, 78 runs (247 to 248 atoms): 31 to 523 s each on 16 vCPUs (AMD EPYC, AMD EPYC 9755, Intel Xeon, Intel Xeon 6975P-C).", "search of the defect's forms with the learned potential PET-MAD, 6 runs (247 to 248 atoms): 431 to 766 s each on 16 vCPUs (AMD EPYC).", "r²SCAN single point with a search for lower states in our DFT code, 11 runs (247 to 248 atoms): 78 to 909 s each on 16 vCPUs (AMD EPYC, Intel Xeon, Intel Xeon 6975P-C).", "r²SCAN rough single points on the proposed forms in our DFT code, 19 runs (247 to 248 atoms): 19 to 129 s each on 16 vCPUs (AMD EPYC, Intel Xeon).", "relaxations with a learned potential, and not DFT, 22 runs (247 to 248 atoms): 4 to 16 s each on one shared H100.", "r²SCAN relaxation in our DFT code, 22 runs (247 to 248 atoms): 10 to 22 s each on one H100.", "HSE06 relaxation in our DFT code, 9 runs (247 to 248 atoms): 183 to 988 s each on 16 vCPUs (AMD EPYC, AMD EPYC 9755, Intel Xeon, Intel Xeon 6975P-C).", "HSE06 single point with a search for lower states in our DFT code, 2 runs (247 to 248 atoms): 27 to 29 s each on one H200.", "HSE06 single point with a search for lower states in our DFT code, 8 runs (247 to 248 atoms): 563 to 1,448 s each on 16 vCPUs (AMD EPYC, Intel Xeon).", "HISS single point with a search for lower states in our DFT code, 5 runs (247 atoms): 1,173 to 1,632 s each on 16 vCPUs (AMD EPYC 9755, Intel Xeon 6975P-C, Intel Xeon Platinum 8488C).", "HISS single point with a search for lower states in our DFT code (247 atoms): 47 s on one H200.", "TASK single point with a search for lower states in our DFT code, 6 runs (247 atoms): 69 to 323 s each on 16 vCPUs (AMD EPYC, AMD EPYC 9755, Intel Xeon, Intel Xeon 6975P-C).", "r²SCAN single point with a search for lower states in our DFT code, 3 runs (248 atoms): 10 to 12 s each on one H100.", "HISS single point with a search for lower states in our DFT code, 3 runs (248 atoms): 41 to 45 s each on one H100.", "TASK single point with a search for lower states in our DFT code, 3 runs (248 atoms): 10 to 12 s each on one H100.", "r²SCAN displacements of hydrogen in our DFT code (248 atoms): 250 s on 16 vCPUs (AMD EPYC).", "HSE06 relaxation in our DFT code, 3 runs (248 atoms): 14 to 21 s each on one H100.", "HSE06 relaxation in our DFT code, 4 runs (248 atoms): 12 to 24 s each on one H200.", "HSE06 single point with a search for lower states in our DFT code, 2 runs (248 atoms): 27 to 30 s each on one H100."]}